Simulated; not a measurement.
{"material": "amorphous Si₆₄N₃₁H₅ at 2.608 g/cm³", "nominal_atomic_percent": {"H": 5.0, "N": 31.0, "Si": 64.0}, "how_its_cells_were_made": "Learned potentials (NEPs) cooled 6 melts of about 106 atoms (starting temperature 3300 to 3700 K) at 7.2 to 32 K/ps, at the stated density. Of several coolings of each, the amorphous one of lowest energy was annealed by the learned potential PET-MAD. The amorphous ones were 6 from NEP89. VASP, in r²SCAN+rVV10 without spin, then relaxed each glass's atoms at 0 K. Springs hindered gas molecules from forming while it was hot. The density is an input. So fast a quench leaves far more dangling bonds than a real film has, and the composition may really crystallise or unmix.", "cell": "Number 4 of 6. One cell's values scatter about the glass's.", "atoms_in_the_cell": {"H": 5, "N": 33, "Si": 68}, "structure": {"method": "A learned potential's quench, last relaxed in r²SCAN+rVV10 by our DFT code.", "cubic_cell_side_angstrom": 11.481, "positions_angstrom": {"H": [[1.97, 6.76, 7.99], [10.56, 0.28, 5.65], [2.77, 5.13, 10.7], [11.15, 3.73, 3.73], [1.8, 8.48, 1.42]], "N": [[4.29, 7.88, 7.33], [4.22, 9.71, 5.25], [4.67, 9.49, 0.47], [3.57, 0.13, 7.07], [0.29, 4.64, 6.03], [3.13, 7.87, 10.03], [11.1, 9.41, 8.17], [2.16, 10.31, 11.31], [3.16, 4.45, 1.68], [1.72, 2.22, 2.52], [1.5, 9.98, 6.03], [9.07, 4.84, 6.6], [10.25, 2.49, 7.07], [4.25, 2.42, 3.25], [1.17, 6.18, 0.81], [0.39, 8.43, 10.66], [0.15, 7.44, 6.28], [5.36, 11.42, 3.32], [10.75, 4.83, 8.7], [10.35, 2.3, 9.75], [4.09, 6.85, 1.05], [9.83, 7.43, 8.83], [0.39, 0.5, 7.8], [10.84, 8.07, 1.9], [2.62, 7.44, 5.03], [3.57, 0.58, 1.31], [5.52, 7.37, 4.79], [2.43, 4.39, 4.36], [2.17, 9.97, 8.7], [2.66, 2.66, 11.15], [4.29, 0.07, 9.97], [0.93, 2.04, 5.3], [2.7, 0.24, 4.14]], "Si": [[10.53, 3.83, 2.39], [11.27, 1.31, 6.41], [1.62, 3.61, 5.71], [11.32, 6.1, 5.17], [10.42, 8.1, 7.3], [11.12, 8.87, 3.46], [6.44, 4.94, 2.88], [9.37, 5.84, 9.25], [6.46, 5.91, 4.94], [1.95, 2.65, 9.55], [5.75, 6.15, 1.04], [7.33, 0.18, 5.8], [0.06, 4.85, 0.53], [1.91, 9.08, 10.14], [4.4, 7.93, 11.19], [3.04, 3.31, 7.67], [6.3, 7.37, 9.9], [2.03, 6.12, 4.03], [0.04, 3.84, 9.85], [4.16, 8.03, 5.62], [0.3, 1.09, 9.44], [6.7, 2.62, 10.84], [5.39, 8.96, 8.25], [4.53, 1.59, 7.25], [9.14, 7.6, 1.95], [0.62, 7.8, 0.79], [6.78, 11.34, 2.28], [2.92, 3.43, 3.0], [6.22, 2.28, 5.79], [2.17, 1.58, 0.93], [8.01, 4.46, 7.97], [7.17, 1.97, 1.59], [9.1, 2.86, 10.99], [9.09, 2.19, 8.37], [0.83, 11.46, 11.41], [3.77, 10.9, 0.06], [1.18, 8.42, 5.29], [9.51, 1.92, 1.52], [5.7, 1.01, 9.4], [8.79, 6.11, 5.47], [5.64, 4.67, 10.62], [10.83, 11.17, 3.25], [8.91, 10.14, 10.86], [8.66, 5.28, 2.23], [0.91, 10.34, 7.64], [7.64, 8.23, 0.16], [9.27, 5.2, 11.45], [10.54, 4.19, 7.09], [3.34, 6.98, 8.5], [2.67, 6.1, 1.73], [7.92, 11.48, 9.11], [10.28, 11.25, 0.99], [1.23, 1.15, 3.83], [3.53, 4.11, 0.01], [5.94, 2.77, 3.46], [6.32, 8.45, 3.63], [10.49, 8.82, 9.69], [5.7, 10.41, 4.67], [2.98, 10.83, 5.61], [3.93, 0.73, 2.99], [7.33, 9.95, 7.41], [8.5, 8.34, 6.21], [6.05, 4.5, 6.8], [6.1, 9.32, 1.44], [8.55, 11.16, 3.87], [4.49, 4.93, 8.52], [8.67, 8.84, 3.96], [3.77, 10.63, 8.54]]}}, "density": {"method": "It's an input.", "g_per_cm3": 2.61}, "pressure": {"method": "The static pressure at that density, in r²SCAN+rVV10 by our DFT code.", "known_error": "It was within 1.5 GPa of VASP's in 19 films. It depends on the quench, and isn't a prediction of a deposited film's stress.", "gpa": 2.1}, "thermal_conductivity": {"method": "Calculated by the harmonic theory of Allen and Feldman, in r²SCAN+rVV10 without spin, by our plane-wave PAW DFT code. That relaxed the cell's atoms again at its volume, to 0.003 eV/Å, and found its force constants by perturbation theory, at 500 eV and the k-point (¼, ¼, ¼). They were interpolated to 4×4×4 wavevectors. The long-ranged forces of the Born charges are left out in this cell, where the filled and empty levels at that k-point, which may be a defect's, lie within 0.5 eV, and the levels there are smeared by 0.05 eV. A mode's diffusivity sums its couplings to the others by the heat flux, and we gave that sum's delta function a Gaussian's standard deviation of 1.3 meV, which is four spacings of the lower half of the modes. The modes have Bose–Einstein statistics, and the structure is frozen at every temperature. Anharmonicity, the long free paths of sound waves, any electrons' heat and a film's interfaces are left out.", "known_error": "It failed its check, and can read far too low. For 17 films of silicon nitride, silicon and carbon at room temperature, it gave a median 0.7 of the measured value, and 0.4 to 1.0 for eight in ten. It told them apart no better than one constant does. Hydrogenated silicon came out at a third of the measured value, and a bulk diamond-like carbon at under a tenth. Three carbon films read 0.8 to 1.5 at room temperature, and 0.4 to 0.9 at 100 K.", "cautions": ["Some of these results are doubtful; see the notes after them."], "at_300_k_w_per_m_k": 0.82, "along_x_y_and_z_at_300_k_w_per_m_k": [0.691, 0.851, 0.918], "by_temperature_w_per_m_k": {"100 K": 0.408, "150 K": 0.584, "200 K": 0.698, "250 K": 0.771, "300 K": 0.82, "400 K": 0.878, "500 K": 0.91, "600 K": 0.929}, "notes_on_the_results": {"cautions": ["In this cell, halving or doubling the Gaussian changes the value at 100 K by 13%."]}}, "run_times": ["r²SCAN+rVV10 relaxation, perturbation theory and Allen–Feldman sums in our DFT code (106 atoms): 738 s on 16 vCPUs (AMD EPYC)."]}